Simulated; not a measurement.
{"subject": "Segregation of Ru in place of Ni to the coincidence interface of NiAl(110) with N-terminated wurtzite AlN(000-1)", "series": ["Guests in place of Ni at the coincidence interface of NiAl(110) with N-terminated wurtzite AlN(000-1), in which the guest changes", "Ru in place of Ni at the interfaces of NiAl (CsCl type), in which the other material or the faces that meet changes"], "method": "Plane-wave PAW r²SCAN, at a cutoff of 510 eV, with no spin–orbit coupling, zero-point energy or entropy. The periodic cell has 196 sites and one guest for every 0.93 nm² of the interface, 8.1 Å from its images. Its size is fixed, and its second interface, whose atoms are held, is 14.2 Å away across the NiAl. The learned potential PET-MAD proposed forms at the interface from 66 starts. r²SCAN relaxed 8 of those forms, mostly the likeliest to be lowest. The perfect crystal, in a cell of 128 sites, was searched likewise. Throughout, the perfect crystal included, the guest replaces one Ni atom. It may prefer another sort of site, which isn't compared here. A guest beside a vacancy wasn't tried, and a large one may lie lower there. Nor was it tried on the sites of the AlN or inside that, where it may lie lower. Relaxations ran to 0.015 eV/Å, looser than the program's default, on 4 k-points with a Gaussian smearing of 0.25 eV. Each energy is a single point on 26 k-points, at a smearing of 0.15 eV, with a search for lower electronic states, extrapolated to no smearing. In those the program solves a few k-points and interpolates to the rest, which isn't its default, and the search's trials take a coarser mesh. The other cells' meshes are about as dense. The other methods are such single points on r²SCAN's lowest structures, scaled to their own volume of NiAl: PBEsol (480 eV, lengths × 0.9993) and RPBE (480 eV, lengths × 1.0186). Neighbours are an element's atoms up to 1.25 times as far as its nearest. A Bader charge is left out where the program warned that the basins are ill-defined. A segregation energy is a form's energy less that of the guest's lowest form in the perfect crystal, so a negative one means that the interface binds it. Whether the guest would dissolve or precipitate isn't tested.", "known_errors": "In our tests on 6 cases at interfaces, twice the area moved the lowest segregation energy by 0.04 eV on average (8% of the mean size, and at most 0.11 eV), and the change in the work of separation by 0.07 eV on average (8% of the mean size, and at most 0.18 eV). Harder searches on other potentials found a form over 0.05 eV lower, in the bulk or at the interface, in none of 20 random cases, and on the faces in 4 of 20. None of those tests had a compound wire or SiO2. ", "lab_check": "Too few measurements could be compared to pass or fail our segregation energies at interfaces. Against the only one, a loosely measured enthalpy at Al's interface with Al₂O₃, r²SCAN bound the guest too weakly, by 57% of the measured size.", "clean_interface": {"method": "r²SCAN", "surface_cells_of_wire_and_partner": [8, 11], "angle_between_their_shortest_lattice_vectors_deg": 12.4, "wire_strain_percent": 0, "partner_principal_strains_percent": [3.7, -2.7], "wire_thickness_A": 14.2, "partner_thickness_A": 10.3, "wire_atoms_in_a_full_layer": 16, "wire_atoms_added_at_the_interface": -4, "wires_outer_layers": [{"atoms": 12, "spacing_from_the_partners_first_layer_A": 1.84}], "pairs_across_the_interface": {"Al-Al": {"shortest_A": 2.65, "within_2.9_A": {"pairs_per_nm2": 6.5, "mean_A": 2.77}}, "Al-N": {"shortest_A": 1.88, "within_2.3_A": {"pairs_per_nm2": 7.5, "mean_A": 1.94}}, "Ni-Al": {"shortest_A": 2.72, "within_2.94_A": {"pairs_per_nm2": 5.4, "mean_A": 2.83}}, "Ni-N": {"shortest_A": 1.98, "within_2.34_A": {"pairs_per_nm2": 5.4, "mean_A": 2.03}}}, "work_of_separation_J_m2": 3.96, "parted_face": "The faces keep the interface's own arrangement or number of atoms, so they aren't both perfect.", "work_of_adhesion_against_a_perfect_face_J_m2": 3.44, "work_of_parting_one_layer_within_the_wire_J_m2": 3.42, "found_by": "learned potentials' searches over translations and the number of the wire's formula units, with the lowest forms relaxed in r²SCAN. The orientation and termination were chosen, and the interface was kept sharp.", "antisites": "The clean interface already has Ni on a site of the crystal's Al (2.8 Å from the plane). Sites here are named by their atoms in the clean cell. So a guest or vacancy in such an atom's place is really on the other sublattice, and its binding includes that antisite's removal, while the other element in its place restores the crystal's order."}, "in_the_perfect_crystal": [{"form": "in place of Ni", "r²SCAN": {"site_without_the_guest": {"neighbours": "8 Al at a mean 2.48 Å and 6 Ni at a mean 2.86 Å", "Voronoi_volume_A3": 11.7}, "guest_to_neighbours_A": {"Al": [2.51, 2.51, 2.51, 2.51, 2.51, 2.51, 2.52, 2.52], "Ni": [2.86, 2.86, 2.86, 2.86, 2.86, 2.86]}, "guest_Voronoi_volume_A3": 12.1, "largest_move_of_the_host_A": 0.04, "guest_Bader_charge_e": -3.12}}], "at_the_interface": [{"form": "in place of Ni, 2.8 Å from the plane", "such_places_per_nm2": 1.08, "r²SCAN": {"site_without_the_guest": {"neighbours": "8 Al at a mean 2.50 Å and 6 Ni at a mean 2.87 Å", "Voronoi_volume_A3": 11.9}, "guest_to_neighbours_A": {"Al": [2.44, 2.51, 2.53, 2.53, 2.54, 2.55, 2.55, 2.56], "Ni": [2.73, 2.86, 2.88, 2.9, 2.93, 2.94]}, "guest_Voronoi_volume_A3": 12.3, "largest_move_of_the_host_A": 0.06, "guest_Bader_charge_e": -3.1, "segregation_energy_eV": -0.27}}, {"form": "in place of Ni, 2.7 Å from the plane", "such_places_per_nm2": 1.08, "r²SCAN": {"site_without_the_guest": {"neighbours": "7 Al at a mean 2.49 Å and 7 Ni at a mean 2.83 Å", "Voronoi_volume_A3": 12.0}, "guest_to_neighbours_A": {"Al": [2.44, 2.5, 2.51, 2.56, 2.56, 2.56, 2.56], "Ni": [2.57, 2.84, 2.86, 2.88, 2.91, 2.92, 2.94]}, "guest_Voronoi_volume_A3": 12.4, "largest_move_of_the_host_A": 0.1, "segregation_energy_eV": -0.19}}, {"form": "in place of Ni, 2.8 Å from the plane", "such_places_per_nm2": 1.08, "r²SCAN": {"site_without_the_guest": {"neighbours": "8 Al at a mean 2.53 Å and 6 Ni at a mean 2.84 Å", "Voronoi_volume_A3": 12.1}, "guest_to_neighbours_A": {"Al": [2.46, 2.52, 2.52, 2.53, 2.56, 2.56, 2.61, 2.65], "Ni": [2.72, 2.76, 2.88, 2.89, 2.9, 3.0]}, "guest_Voronoi_volume_A3": 12.5, "largest_move_of_the_host_A": 0.09, "guest_Bader_charge_e": -2.8, "segregation_energy_eV": -0.13}}, {"form": "in place of Ni, 2.9 Å from the plane", "such_places_per_nm2": 1.08, "r²SCAN": {"site_without_the_guest": {"neighbours": "8 Al at a mean 2.49 Å and 5 Ni at a mean 2.80 Å", "Voronoi_volume_A3": 11.7}, "guest_to_neighbours_A": {"Al": [2.45, 2.47, 2.48, 2.5, 2.51, 2.52, 2.53, 2.62], "Ni": [2.67, 2.8, 2.84, 2.89, 2.93]}, "guest_Voronoi_volume_A3": 12.1, "largest_move_of_the_host_A": 0.06, "guest_Bader_charge_e": -3.48, "segregation_energy_eV": -0.11}}, {"form": "in place of Ni, 2.8 Å from the plane", "such_places_per_nm2": 1.08, "r²SCAN": {"site_without_the_guest": {"neighbours": "7 Al at a mean 2.43 Å and 5 Ni at a mean 2.81 Å", "Voronoi_volume_A3": 11.8}, "guest_to_neighbours_A": {"Al": [2.41, 2.44, 2.44, 2.46, 2.52, 2.53, 2.53], "Ni": [2.6, 2.79, 2.84, 2.89, 2.92]}, "guest_Voronoi_volume_A3": 12.3, "largest_move_of_the_host_A": 0.09, "guest_Bader_charge_e": -3.43, "segregation_energy_eV": -0.04}}, {"form": "in place of Ni, 2.8 Å from the plane", "such_places_per_nm2": 1.08, "r²SCAN": {"site_without_the_guest": {"neighbours": "7 Al at a mean 2.53 Å and 7 Ni at a mean 2.77 Å", "Voronoi_volume_A3": 12.0}, "guest_to_neighbours_A": {"Al": [2.48, 2.49, 2.53, 2.55, 2.58, 2.62, 2.65], "Ni": [2.56, 2.59, 2.83, 2.85, 2.86, 2.91, 3.02]}, "guest_Voronoi_volume_A3": 12.5, "largest_move_of_the_host_A": 0.15, "guest_Bader_charge_e": -2.34, "segregation_energy_eV": -0.01}}, {"form": "in place of Ni, 0.9 Å from the plane (the roomiest site)", "such_places_per_nm2": 1.08, "r²SCAN": {"site_without_the_guest": {"neighbours": "1 N at a mean 1.98 Å, 6 Al at a mean 2.64 Å and 3 Ni at a mean 2.83 Å", "Voronoi_volume_A3": 13.5}, "guest_to_neighbours_A": {"N": [2.13], "Al": [2.34, 2.52, 2.61, 2.66, 2.76], "Ni": [2.76, 2.81, 3.04]}, "guest_Voronoi_volume_A3": 14.0, "largest_move_of_the_host_A": 0.17, "guest_Bader_charge_e": -1.82, "segregation_energy_eV": 0.78}}, {"form": "in place of Ni, 1.0 Å from the plane (the tightest site)", "such_places_per_nm2": 1.08, "r²SCAN": {"site_without_the_guest": {"neighbours": "1 N at a mean 2.06 Å, 6 Al at a mean 2.52 Å and 3 Ni at a mean 2.63 Å", "Voronoi_volume_A3": 11.6}, "guest_to_neighbours_A": {"N": [2.2], "Al": [2.4, 2.41, 2.47, 2.54, 2.65, 2.98], "Ni": [2.52, 2.53, 2.94, 3.07]}, "guest_Voronoi_volume_A3": 12.4, "largest_move_of_the_host_A": 0.33, "guest_Bader_charge_e": -2.01, "segregation_energy_eV": 0.85}}], "lowest_form": {"segregation_energy_eV": {"r²SCAN": -0.27, "PBEsol": -0.25, "RPBE": -0.24}, "agreement": "The methods agree on the sign. In r²SCAN, PBEsol and RPBE the interface binds the guest. They span 0.03 eV, or 11% of the largest."}, "cohesion": {"method": "The cell is parted between its two materials by 13 Å of vacuum, with a dipole correction, and relaxed. The change in the work of separation is the guest's energy on the faces less that in its lowest form at the interface (Rice and Wang's measure), so a positive one strengthens it and a negative one embrittles it. This is ideal brittle parting, with no plasticity, and it matters only as far as the guest gathers there. r²SCAN relaxed 9 of the potential's forms on the faces. The two materials stay joined at the cell's second interface.", "lab_check": "This sort missed its lab check, of the sign of a guest's effect on adhesion. With the guest in the lowest form that counted on either face, r²SCAN (in some cases r²SCAN+rVV10) had the right sign in 12 of 13 cases where it lowers a measured adhesion, and in 6 of 11 where it raises one (3 of 11 before we found values on oxides' faces unsound, and stopped counting them). With the guest kept on the wire's face those were 9 of 13 and 9 of 11. Most of the measurements are loose, and a bare face can be far more reactive than a real one.", "doubts": ["Some of these results are doubtful; see the notes after them."], "with_the_guest_on_the_face_of_the_wire": {"form": "in place of Ni, 2.1 Å beneath the outermost plane of the face of NiAl", "r²SCAN": {"site_without_the_guest": {"neighbours": "8 Al at a mean 2.50 Å and 6 Ni at a mean 2.83 Å", "Voronoi_volume_A3": 11.8}, "guest_to_neighbours_A": {"Al": [2.48, 2.5, 2.5, 2.5, 2.53, 2.53, 2.54, 2.64], "Ni": [2.81, 2.81, 2.83, 2.87, 2.89, 2.89]}, "guest_Voronoi_volume_A3": 12.2, "largest_move_of_the_host_A": 0.07, "guest_Bader_charge_e": -2.86, "change_in_work_function_eV": 0.02, "segregation_energy_eV": -0.01}, "change_in_work_of_separation_eV_per_guest": {"r²SCAN": 0.26, "PBEsol": 0.24, "RPBE": 0.25}, "at_this_coverage": {"r²SCAN": {"J_m2": 0.04, "percent_of_the_clean_work": 1.1}}, "agreement": "The methods agree on the sign. In r²SCAN, PBEsol and RPBE it raises the work of this parting, which may not be the easiest. They span 0.02 eV, or 8% of the largest."}, "with_the_guest_on_the_face_of_the_other_material": "No form there counted, so there's no value, though that parting may be the easier one.", "notes_on_the_results": {"doubts": ["In r²SCAN, PBEsol and RPBE, on the faces, the cell without the guest is magnetic, and the guest can change its moments.", "The clean NiAl parts more easily within itself, so this isn't where the joint would break, and its own atoms may also gain by staying on the other face."]}}, "structure": {"about": "The lowest form at the interface, relaxed in r²SCAN, in Å, from the guest outwards. The interface is normal to z.", "cell": [[0.0, 8.099, 0.0], [-11.454, 0.0, 0.0], [0.233, -0.344, 24.457]], "atoms": "Ru 0.00 0.00 0.00; Al -1.45 0.09 1.95; Al 1.54 -0.10 1.99; Al 1.48 -0.03 -2.05; Al -1.43 -0.02 -2.09; Al 1.55 2.01 -0.04; Al 1.43 -2.11 -0.01; Al -1.57 -2.01 -0.07; Al -1.51 2.07 -0.06; Ni 0.08 2.05 1.80; Ni 0.02 2.01 -2.04; Ni 0.00 -2.05 -2.03; Ni -0.23 -2.19 1.88; Ni -2.93 0.07 -0.05; Ni 2.93 -0.09 0.05; Ni -3.09 -1.67 1.85; Ni -0.12 4.04 0.01; Ni -2.84 1.98 -2.13; Ni 2.89 -2.07 -2.01; Ni 2.90 2.01 -2.10; Ni 0.03 -0.04 -4.11; N -1.51 0.55 3.79; Ni -2.91 -2.04 -2.12; Ni 3.12 2.06 1.86; Ni 2.88 -2.41 1.83; N 1.60 -0.15 3.86; Al 0.24 1.06 4.32; N -0.46 -2.37 3.85; Al 1.33 3.98 2.05; N 0.60 2.83 3.68; Al 1.44 4.02 -2.03; Al -4.31 0.48 1.89; Al 4.31 -0.08 -2.01; Al -1.44 4.03 -2.10; Al -4.28 2.12 -0.18; Al 1.45 -2.05 -4.07; Al 1.43 2.00 -4.11; Al -1.40 1.99 -4.13; Al -4.30 -0.02 -2.11; Al -1.41 -2.06 -4.10; Al 4.39 2.00 -0.07; Al -1.86 -1.23 4.35; Al -1.98 -4.07 1.87; Al 4.50 -0.62 1.86; Ni 4.44 -2.10 -0.02; Al -4.47 -2.04 -0.04; Al 1.26 -1.91 4.36; Ni 2.98 3.98 -0.02; Ni -2.99 -3.97 -0.21; Ni 2.86 -0.02 -4.08; Ni -2.84 -0.06 -4.10; Al -2.87 1.77 4.24; N -3.60 -1.65 3.76; Al 3.35 0.31 4.37; N 2.58 -3.12 3.74; N 3.67 2.03 3.76; N -2.50 3.53 3.64; Ni -5.66 0.09 0.00; Ni 0.03 4.03 -4.06; Al 2.37 3.20 4.37; Al -0.79 3.98 4.36; N -4.59 1.23 3.61; N 4.72 -0.86 3.74; Al 4.27 4.04 -2.14; Al -4.27 1.98 -4.15; Al -1.42 -0.03 -6.12; Al 4.28 1.99 -4.14; Al -4.28 4.02 -2.26; Al 4.28 -2.05 -4.13; Al 1.44 -0.03 -6.13; N 0.23 1.02 6.22; Al -4.31 -2.05 -4.15; Ni 5.71 1.99 -2.15; Ni 2.85 4.02 -4.14; Ni -2.83 4.02 -4.19; Ni 0.01 -2.04 -6.13; Ni -5.72 -2.07 -2.16; Al 4.92 -3.84 1.77; Ni 0.00 1.99 -6.19; Al -4.97 -0.49 4.34; N -1.86 -1.22 6.24; Al 4.35 -2.65 4.26; N 1.28 -1.94 6.26; Al -3.98 -3.42 4.15; Ni -5.67 4.00 -0.35; Al -1.53 0.55 6.77; Al 1.61 -0.18 6.80; N -2.90 1.74 6.15; Ni -5.76 -0.02 -4.09; Ni -2.85 -2.05 -6.13; Ni 2.85 2.00 -6.16; Ni -2.83 2.00 -6.19; Ni 2.86 -2.06 -6.16; N 3.37 0.26 6.25; Al -0.47 -2.40 6.80; Al 5.43 2.45 4.17; N 2.32 3.21 6.24; Al 0.57 2.77 6.82; N -0.81 3.93 6.23; Al -4.29 -0.03 -6.11; Al 1.42 4.02 -6.13; Al -1.40 4.02 -6.14; Al 4.30 -0.03 -6.12; N 5.68 -3.87 3.55; Al -3.60 -1.69 6.76; Al 2.66 -3.13 6.80; N -4.97 -0.48 6.21; Al 3.72 2.02 6.79; Al -2.57 3.49 6.75; N 4.40 -2.69 6.17; N -3.95 -3.44 6.11; Ni -0.02 -0.02 -8.14; Ni -5.75 4.01 -4.19; Al -4.64 1.29 6.76; Al 4.74 -0.94 6.79; Al -4.28 4.02 -6.16; Al 4.29 4.02 -6.16; Al -1.44 -2.05 -8.17; N 5.45 2.46 6.11; Al 1.43 -2.05 -8.18; Al 1.41 2.01 -8.20; Ni -2.86 -0.04 -8.10; Al -1.44 2.01 -8.25; Ni 2.88 -0.02 -8.13; Ni -5.72 2.00 -6.15; Ni -5.73 -2.06 -6.18; N -1.53 0.57 8.67; N 1.61 -0.16 8.70; N -0.49 -2.38 8.69; Ni -0.01 4.05 -8.14; N 0.57 2.79 8.71; Al 0.22 1.02 9.24; Al 4.32 2.00 -8.17; Al -4.25 2.00 -8.21; Al -4.30 -2.06 -8.21; Al 4.31 -2.06 -8.21; Ni 2.85 4.02 -8.14; Al -1.86 -1.19 9.27; N -3.60 -1.66 8.67; Al 1.26 -1.93 9.26; Ni -2.85 4.05 -8.17; N 2.65 -3.12 8.68; N 3.70 2.05 8.69; N -2.56 3.51 8.66; Al 5.78 -3.89 6.73; Al -2.91 1.76 9.22; Al 3.37 0.28 9.26; Ni -5.69 -0.03 -8.11; N -4.65 1.30 8.66; N 4.74 -0.92 8.69; Al 2.32 3.23 9.30; Al -0.82 -4.13 9.28; Al 1.44 -0.02 -10.09; Al -1.44 -0.03 -10.13; Ni -0.05 -2.03 -10.16; Al -4.96 -0.46 9.27; Ni 0.01 2.02 -10.33; Al 4.40 -2.68 9.23; Al -3.94 -3.41 9.24; Ni -5.71 4.00 -8.17; Ni 2.90 2.01 -10.15; Ni -2.90 -2.04 -10.22; Ni 2.85 -2.06 -10.23; Al 4.31 -0.02 -10.10; Ni -2.83 2.02 -10.44; Al -4.28 -0.03 -10.14; Al 1.44 4.04 -10.17; Al 5.44 2.49 9.28; Al -1.40 4.05 -10.21; N 5.77 -3.87 8.64; N 0.22 0.99 11.13; N 1.26 -1.95 11.16; N -1.85 -1.21 11.18; N -2.92 1.73 11.11; N 3.39 0.24 11.16; Al 4.28 4.01 -10.15; Al -4.29 4.02 -10.18; Al 1.61 -0.18 11.66; Ni -5.66 1.97 -10.18; Al -1.53 0.58 11.73; N 2.32 3.21 11.22; N -0.82 -4.16 11.19; Ni -5.73 -2.09 -10.36; Al -0.48 -2.40 11.85; Al 0.56 2.72 11.78; N -4.94 -0.49 11.18; N 4.39 -2.71 11.11; N -3.93 -3.45 11.13; Al -3.58 -1.72 11.82; Al -2.57 3.46 11.73; Al 2.65 -3.11 11.81; Al 3.71 1.99 11.86; N 5.44 2.47 11.19; Al 4.76 -0.99 11.73; Al -4.63 1.28 11.83; Al 5.78 -3.85 11.76"}, "run_times": ["relaxations with the learned potential PET-MAD, which propose the guest's sites, 3 runs (128 to 196 atoms): 56 to 324 s each on 16 vCPUs (AMD EPYC).", "r²SCAN relaxation, 12 runs (128 to 196 atoms): 128 to 705 s each on 8 vCPUs (AMD EPYC, Intel Xeon).", "r²SCAN single point, with a search for lower electronic states, in the DFT code (128 atoms): 36 s on one H200.", "r²SCAN single point, with a search for lower electronic states, in the DFT code, 9 runs (128 to 196 atoms): 261 to 1,992 s each on 16 vCPUs (AMD EPYC, Intel Xeon).", "PBEsol stresses of the perfect crystal, for its lattice, in the DFT code (2 atoms): 5 s on 16 vCPUs (AMD EPYC).", "PBEsol single point, with a search for lower electronic states, in the DFT code, 2 runs (128 to 196 atoms): 265 to 470 s each on 16 vCPUs (Intel Xeon, Intel Xeon 6975P-C).", "PBEsol single point, with a search for lower electronic states, in the DFT code (128 atoms): 19 s on one H200.", "RPBE stresses of the perfect crystal, for its lattice, in the DFT code (2 atoms): 7 s on 16 vCPUs (AMD EPYC).", "RPBE single point, with a search for lower electronic states, in the DFT code, 2 runs (128 to 196 atoms): 210 to 609 s each on 16 vCPUs (AMD EPYC 9755, Intel Xeon Platinum 8488C).", "RPBE single point, with a search for lower electronic states, in the DFT code, 4 runs (128 to 196 atoms): 23 to 103 s each on one H100.", "r²SCAN single point, with a search for lower electronic states, in the DFT code, 4 runs (196 atoms): 52 to 192 s each on one H100.", "PBEsol single point, with a search for lower electronic states, in the DFT code, 3 runs (196 atoms): 24 to 88 s each on one H100.", "r²SCAN relaxation, 8 runs (196 atoms): 28 to 42 s each on one H100.", "r²SCAN relaxation, 3 runs (196 atoms): 846 to 1,378 s each on 16 vCPUs (AMD EPYC 9755, Intel Xeon 6975P-C)."]}